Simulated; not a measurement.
{"step": "Si–N + H₂ → Si–H + H–N", "site": "one of the stack's own Si–N bonds", "place": "1.5 Å into the amorphous SiO₂ from interface 1, Si(001) under nitrided SiO₂", "stack": "nitrided SiO₂ on Si(001)", "series": ["the reactions of one bond (at Si131–N141, one of the stack's own Si–N bonds) in a stack of nitrided SiO₂ on Si(001), by the reagent", "the step X–Y + H₂ → X–H + H–Y (X and Y are the bond's own atoms), at the bonds of one interface in a stack of nitrided SiO₂ on Si(001), at interface 1, Si(001) under nitrided SiO₂"], "model": "The clean cell has 262 atoms and is 12.2 × 12.2 Å in the plane. It repeats 18 Å of Si and 12 Å of amorphous SiO₂, with no vacuum. In the plane the Si has r²SCAN's lattice constant (a = 5.444 Å). The film is one small, fully bonded network of about 2.3 g/cm³, which stands in for the glass. It has six N atoms near interface 1 and three near interface 2, but its band edges and permittivity are taken as the pure oxide's. The channel's atoms with one, two and three bonds to O or N number 4, 4 and 2 at interface 1, and 4, 6 and 1 at interface 2. The cell is one of 48 networks that were annealed by switching bonds under a model of springs, with five H atoms on chosen sorts of site. The learned potential PET-MAD relaxed the lowest, and r²SCAN chose among eight for a low energy, a clean gap, a small field in the channel and a usual density. The cell was aged until 47 anneals and pushes with PET-MAD proposed nothing that r²SCAN put 0.01 eV lower. r²SCAN then relaxed its atoms and its period. A real interface has many local structures, and this is only one.", "method": "Plane-wave PAW DFT in our DFT code, with waves that fade out about a cutoff of 510 eV and end at 561, the one k-point (¼, ¼, ¼) and 0.01 eV of Gaussian smearing. A model of springs sketched routes for this step, with its possible partners and the sides from which they meet. A learned potential followed those, and proposed 2 routes. The meta-GGA r²SCAN took a single point at each one's top, and relaxed the ends of each, with all atoms free in a fixed lattice. It ran a climbing-image nudged elastic band of five inner images on 2 of them, and the one with about the lowest top is given, with a preference for the named bonds and for low ends. The screened hybrid HSE06 then relaxed that route's ends and band again. The values in the double range-separated hybrid HISS are single points on HSE06's structures. The values in r²SCAN+rVV10 and the GGA RPBE are single points on r²SCAN's structures. The periodic images of each stage's fitted dipole are removed by this study's own model of layered dielectrics. Every functional's start, top and end were solved with a search for lower electronic states. This is one step at one site of one model, and another mechanism can be lower. The energies have no vibrations, tunnelling or temperature.", "known_errors": "Against 10 measured activation energies of H₂'s reaction with dangling bonds and of the H's loss, with zero-point terms, HSE06 was 0.35 eV off on average (16% of their size). That missed our marks, but beat predicting no change between like cases. The others' mean misses were: HISS 0.36 eV (17%), r²SCAN 0.39 eV (18%). At the Si and Ge of a channel, its barriers counted from H₂ in the gas were on average 0.33 eV too low (21%), and its energies to free an H atom 0.48 eV too high (18%). Some of the measured barriers count from H₂ dissolved in the oxide, which could move that first error by 0.1 eV (6%) either way. Those are all in Si, SiGe, SiC or SiO₂, and no other material's, passivant's or step's energy was checked. In 162 cases drawn at random, a wider search from another seed found a top over 0.1 eV lower in r²SCAN for 11, by up to 1.05 eV (65% of its barrier). In 124 cases, VASP's r²SCAN barrier on the same structures differed by 0.01 eV on average (0.9%).", "notes": ["In HSE06 and r²SCAN an atom over 5 Å away moves by over 0.4 Å between the ends, so the energies may include a change in the stack itself.", "In r²SCAN another route's start, with the reactants placed otherwise, lies 0.31 eV under this one's, so the barrier from there is that much higher."], "conventions": "The reaction energy is the end's less the start's. Each is this route's own local minimum, with the reactants or the products side by side, and their lowest form can lie well under it. Atoms keep their numbers in the clean stack, but for added ones and the site's own H, which follow those, and z runs across the layers. Each near atom is given in one periodic image, so a bond may cross the cell's edge. An IAO charge is an atom's charge in our DFT code's intrinsic atomic orbitals.", "bonds_in_HSE06": {"broken": ["Si131–N141", "H263–H264"], "formed": ["Si131–H263", "N141–H264"]}, "barrier_eV": {"HSE06": 1.98, "HISS": 2.15, "r²SCAN": 1.92, "r²SCAN+rVV10": 1.92, "RPBE": 1.86}, "reverse_barrier_eV": {"HSE06": 1.91, "HISS": 2.15, "r²SCAN": 1.79, "r²SCAN+rVV10": 1.76, "RPBE": 1.73}, "reaction_energy_eV": {"HSE06": 0.06, "HISS": 0.0, "r²SCAN": 0.13, "r²SCAN+rVV10": 0.16, "RPBE": 0.13}, "eV over the neutral site alone and H₂ in the gas": {"start": {"HSE06": 0.44, "HISS": 0.39, "r²SCAN": 0.4, "r²SCAN+rVV10": 0.31, "RPBE": 0.74}, "top": {"HSE06": 2.41, "HISS": 2.54, "r²SCAN": 2.33, "r²SCAN+rVV10": 2.22, "RPBE": 2.6}, "end": {"HSE06": 0.5, "HISS": 0.4, "r²SCAN": 0.54, "r²SCAN+rVV10": 0.46, "RPBE": 0.87}}, "agreement_of_the_functionals": {"spread_of_the_barrier": "0.29 eV, or 15% of HSE06's barrier", "all_give_the_reaction_energy_one_sign": false}, "paths": {"HSE06": {"distance_along_it_angstrom": [0.0, 1.08, 1.67, 2.45, 3.42, 4.33, 5.26], "uncorrected_energy_eV": [0.0, 0.27, 0.82, 1.98, 0.74, 0.26, 0.06], "lengths_angstrom": {"Si131–N141": [1.82, 1.86, 1.97, 2.39, 3.04, 3.25, 3.24], "Si131–H263": [3.06, 2.62, 2.26, 1.83, 1.5, 1.46, 1.46], "N141–H264": [2.5, 2.13, 1.86, 1.32, 1.02, 1.01, 1.02], "H263–H264": [0.75, 0.74, 0.75, 0.97, 1.38, 1.61, 2.06]}}, "r²SCAN": {"distance_along_it_angstrom": [0.0, 0.3, 0.69, 1.86, 3.0, 4.2, 5.61], "uncorrected_energy_eV": [0.0, 0.01, 0.01, 0.53, 1.92, 0.54, 0.13], "lengths_angstrom": {"Si131–N141": [1.83, 1.82, 1.83, 1.92, 2.65, 3.22, 3.25], "Si131–H263": [3.04, 2.93, 3.01, 2.44, 1.88, 1.48, 1.46], "N141–H264": [2.49, 2.6, 2.43, 2.03, 1.44, 1.02, 1.02], "H263–H264": [0.74, 0.74, 0.74, 0.74, 0.89, 1.41, 2.09]}}}, "hydrogen's_vibrations_in_r²SCAN": {"moving_atoms_with_all_others_held": ["H263", "H264"], "harmonic_modes_per_cm": {"start": [179, 274, 351, 466, 622, 4362], "top": ["966i", 708, 818, 1257, 1293, 2308], "end": [449, 798, 847, 1252, 2272, 3345], "H₂ in the gas": [4437]}, "zero_point_energy_to_add_eV": {"barrier": {"H": 0.008, "D": 0.006}, "top_over_H₂_in_the_gas": {"H": 0.12, "D": 0.09}, "reverse_barrier": {"H": -0.16, "D": -0.113}, "reaction_energy": {"H": 0.168, "D": 0.119}}}, "rates": {"about": "Estimates as (kT/h) exp(−barrier/kT), with any zero-point term above, and with no entropy or tunnelling. They are for atoms that already lie as at that end, so the supply of a reactant isn't in them. A barrier under 0.15 eV has none, nor has a path with no top between its ends, or an end that is held or that lies over a dip. The isotope ratio is from the harmonic partition functions of the modes above. An error of 0.1 eV is a factor of 18 at 125 °C, and of 6 at 400 °C.", "forward at 125 °C": {"log10_per_second": {"HSE06": -12.2, "HISS": -14.4, "r²SCAN": -11.5, "r²SCAN+rVV10": -11.5, "RPBE": -10.7}, "spread_in_decades": 3.7, "rate_over_that_with_D_for_every_moving_H": 1.9}, "forward at 400 °C": {"log10_per_second": {"HSE06": -1.7, "HISS": -3.0, "r²SCAN": -1.3, "r²SCAN+rVV10": -1.3, "RPBE": -0.8}, "spread_in_decades": 2.2, "rate_over_that_with_D_for_every_moving_H": 1.9}, "reverse at 125 °C": {"log10_per_second": {"HSE06": -9.2, "HISS": -12.3, "r²SCAN": -7.7, "r²SCAN+rVV10": -7.3, "RPBE": -7.0}, "spread_in_decades": 5.3, "rate_over_that_with_D_for_every_moving_H": 4.4}, "reverse at 400 °C": {"log10_per_second": {"HSE06": 0.0, "HISS": -1.8, "r²SCAN": 0.9, "r²SCAN+rVV10": 1.2, "RPBE": 1.4}, "spread_in_decades": 3.2, "rate_over_that_with_D_for_every_moving_H": 2.5}}, "electrons_in_HSE06": {"gap of Si, eV": 1.13, "start": {"iao_charges": {"H263": -0.03, "H264": 0.04, "Si131": 1.26, "N141": -1.08}}, "top": {"iao_charges": {"H263": -0.2, "H264": 0.2, "Si131": 1.18, "N141": -1.07}}, "end": {"iao_charges": {"H263": -0.21, "H264": 0.32, "Si131": 1.1, "N141": -1.04}}}, "ends_in_HSE06": {"start": [{"atom": "H263", "bonds_angstrom": {"H264": 0.745}}, {"atom": "H264", "bonds_angstrom": {"H263": 0.745}}, {"atom": "Si131", "bonds_angstrom": {"O189": 1.635, "N140": 1.761, "N141": 1.821, "Si130": 2.451}, "bond_angles_degrees": [103.4, 103.6, 107.5, 110.5, 113.1, 118.6]}, {"atom": "N141", "bonds_angstrom": {"Si165": 1.74, "Si184": 1.791, "Si131": 1.821}, "bond_angles_degrees": [108.2, 121.8, 130.0]}], "end": [{"atom": "H263", "bonds_angstrom": {"Si131": 1.464}}, {"atom": "H264", "bonds_angstrom": {"N141": 1.017}}, {"atom": "Si131", "bonds_angstrom": {"H263": 1.464, "O189": 1.632, "N140": 1.738, "Si130": 2.333}, "bond_angles_degrees": [89.4, 105.9, 109.2, 110.7, 118.4, 120.3]}, {"atom": "N141", "bonds_angstrom": {"H264": 1.017, "Si184": 1.711, "Si165": 1.728}, "bond_angles_degrees": [101.7, 102.5, 155.5]}]}, "near_atoms_in_HSE06_angstrom": {"start": {"H264": [-0.23, -0.88, -1.09], "H263": [0.09, -0.43, -1.59], "N141": [-0.44, 0.33, 1.1], "Si131": [0.81, 1.56, 0.61], "Si165": [-1.97, 0.8, 0.42], "Si184": [-0.01, -1.1, 2.09], "O189": [2.22, 0.88, 1.06], "O246": [1.5, -1.55, 1.66], "Si158": [2.64, -0.69, 0.9], "O235": [2.55, -1.06, -0.67], "O240": [-1.33, -2.74, -0.53], "Si126": [-2.44, 1.08, -1.89], "Si130": [0.99, 2.18, -1.75], "N140": [0.59, 3.11, 1.43], "O230": [-2.25, 2.39, 0.8], "Si120": [-0.59, 1.38, -3.26], "O223": [-3.23, -0.05, 0.94], "N139": [-0.98, -2.6, 2.17], "O227": [0.12, -0.58, 3.64], "Si174": [-1.98, -3.22, 0.88], "Si119": [0.69, -2.39, -3.17], "Si129": [-1.0, -3.54, -1.97], "Si176": [0.35, 3.11, 3.16], "H132": [0.42, 3.56, -1.71], "Si109": [0.05, -0.51, -4.51], "O233": [-3.05, -0.94, 3.32], "Si160": [0.83, 4.67, 0.58]}, "top, those over 0.1 Å from the start": {"H264": [0.0, 0.0, 0.0], "H263": [0.58, 0.26, -0.73], "N141": [-0.66, 0.13, 1.13], "Si131": [0.95, 1.71, 0.33], "Si165": [-2.11, 0.78, 0.5], "Si184": [-0.11, -1.17, 2.16], "Si130": [1.05, 2.45, -1.92], "O223": [-3.48, 0.03, 0.94], "N139": [-1.0, -2.7, 2.23], "O227": [0.06, -0.64, 3.7], "H132": [0.57, 3.86, -2.04]}, "end, those over 0.1 Å from the start": {"H264": [-0.43, -0.58, 0.21], "H263": [-0.31, 1.48, 0.04], "N141": [-0.98, -0.41, 1.05], "Si131": [1.03, 2.02, 0.29], "Si165": [-2.22, 0.63, 0.47], "Si184": [-0.19, -1.41, 2.21], "O189": [1.98, 0.89, 0.99], "O246": [1.35, -1.59, 1.67], "Si158": [2.43, -0.67, 0.9], "O235": [2.36, -1.06, -0.67], "O240": [-1.3, -2.88, -0.42], "Si130": [1.23, 2.48, -1.99], "N140": [0.81, 3.35, 1.38], "O230": [-2.38, 2.24, 0.91], "Si120": [-0.51, 1.42, -3.18], "O223": [-3.66, 0.01, 0.9], "N139": [-1.04, -2.93, 2.32], "O227": [-0.04, -0.75, 3.7], "Si174": [-2.05, -3.33, 0.96], "Si176": [0.51, 3.11, 3.09], "H132": [0.63, 3.84, -2.06], "O233": [-3.16, -0.97, 3.24], "Si160": [0.9, 4.93, 0.61]}}, "other_routes_in_r²SCAN": ["Its top lies 0.15 eV over the given one's."], "run_times": ["r²SCAN relaxation in our DFT code (262 atoms): 54 s on 16 vCPUs (AMD EPYC).", "r²SCAN single point with a search for lower states in our DFT code, 4 runs (262 to 264 atoms): 113 to 167 s each on 16 vCPUs (AMD EPYC, Intel Xeon).", "sketches of the reaction's routes from a model of springs: 3 s on 2 vCPUs (Intel Xeon).", "searches for saddles and their ends with a learned potential, and not DFT (264 atoms): 28 s on one shared H100.", "r²SCAN single point in our DFT code, 2 runs (264 atoms): 84 to 115 s each on 16 vCPUs (Intel Xeon).", "r²SCAN relaxation of a reaction's end in our DFT code, 4 runs (264 atoms): 60 to 193 s each on 16 vCPUs (AMD EPYC, AMD EPYC 9755, Intel Xeon).", "r²SCAN elastic band in our DFT code, 2 runs (264 atoms): 1,670 to 2,031 s each on 16 vCPUs (Intel Xeon).", "HSE06 relaxation in our DFT code (262 atoms): 19 s on one H200.", "HSE06 single point with a search for lower states in our DFT code (262 atoms): 33 s on one H200.", "HSE06 relaxation of a reaction's end in our DFT code, 2 runs (264 atoms): 405 to 566 s each on 16 vCPUs (Intel Xeon).", "HSE06 elastic band in our DFT code (264 atoms): 3,890 s on 32 vCPUs (Intel Xeon).", "HSE06 single point with a search for lower states in our DFT code, 3 runs (264 atoms): 37 to 46 s each on one H100.", "HISS single point with a search for lower states in our DFT code, 3 runs (264 atoms): 50 to 56 s each on one H100.", "HISS single point with a search for lower states in our DFT code (262 atoms): 62 s on one H200.", "RPBE single point with a search for lower states in our DFT code, 4 runs (262 to 264 atoms): 96 to 245 s each on 16 vCPUs (AMD EPYC, Intel Xeon).", "r²SCAN+rVV10 single point with a search for lower states in our DFT code, 4 runs (262 to 264 atoms): 92 to 251 s each on 16 vCPUs (AMD EPYC, Intel Xeon).", "r²SCAN displacements of hydrogen in our DFT code, 3 runs (264 atoms): 423 to 781 s each on 16 vCPUs (Intel Xeon)."]}